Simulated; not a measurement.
{"formula": "CoPdBr4", "space_group": "C2/c", "property": "relaxed structure and formation energy", "method": {"name": "r²SCAN+U+rVV10 (U = 2.3 eV on Co)", "program": "dft", "known_error": "On oxides and halides with a U in our tests, it missed measured formation enthalpies by 0.03 eV per atom and volumes by 2% on average. Its competing phases and elements may have used any of our builds. Put on one zero, their energies agreed within 0.13 meV per atom in nine of ten, but about one magnetic run in fifty ended in another state."}, "notes": ["A learned potential took the relaxation's first steps, and DFT finished it. No distortion of lower symmetry was looked for, except any that an order of spins or orbitals brings, so the crystal may be unstable against one.", "The hull is built from a list of measured and predicted phases of these elements, in the same method. Most of those were relaxed by a learned potential and then loosely by DFT, which in a few left the potential's cell as it was.", "The energies of the metals with a U, and of O₂, F₂ and Cl₂, each have a shift that is fitted to measured formation enthalpies.", "A label such as Br1 counts that element's sites, in the structure's order.", "Our list of phases has no other structure of this formula, so none was compared.", "Its gap is called direct or indirect in the zone of the magnetic cell, which is twice as large as the crystal's primitive cell and folds its bands.", "In our tests on five chlorides and bromides, the gap in r²SCAN with a U was up to 1.5 eV too narrow.", "r²SCAN+U+rVV10 can choose the wrong magnetic order, or give one to a crystal that really has none."], "caution": "Some of these results are doubtful; see the notes after them.", "values": {"formation_energy_eV_per_atom": -0.503, "energy_above_hull_meV_per_atom": 36, "band_gap_eV": 1.19, "gap_is_direct": false, "least_direct_gap_eV": 1.24, "density_g_per_cm3": 5.16, "volume_Å3_per_atom": 26.0, "magnetic_order": "antiferromagnetic", "kind_of_order_is_decided_in_this_method": true, "net_moment_μB_per_formula_unit": 0.0, "dimensions_of_bonding": 2, "is_polar": false, "nearest_neighbours_Å": {"Pd–Br": 2.44, "Co–Br": 2.51}, "neighbours": {"Co": "6 Br (2 at 2.51, 2 at 2.60 and 2 at 2.71 Å) [CoBr₆ octahedron, angles 84 to 96°]", "Pd": "6 Br (2 at 2.44, 2 at 2.47 and 2 at 3.36 Å) [PdBr₄ square]", "Br1": "2 Pd at 2.47 and 3.36 Å and 2 Co at 2.60 and 2.71 Å", "Br2": "1 Pd at 2.44 Å and 1 Co at 2.51 Å (Pd–Br–Co 92°)"}, "shortest_distances_of_other_pairs_Å": {"Co–Pd": 3.57, "Pd–Pd": 3.88, "Co–Co": 3.93}, "lowest_mixture_of_other_formulas": [{"formula": "CoBr2", "space_group": "P-3m1", "share_of_atoms": 0.5, "formation_energy_eV_per_atom": -0.679, "structure_is_from": "the Materials Project"}, {"formula": "PdBr2", "space_group": "P2_1/c", "share_of_atoms": 0.5, "formation_energy_eV_per_atom": -0.4, "structure_is_by_analogy": true}], "energy_above_that_mixture_meV_per_atom": 36}, "structure": {"cell": {"a": 7.139, "b": 14.398, "c": 6.979, "beta": 119.56}, "sites": [["Co", "4e", 0, 0.063, 0.25], ["Pd", "4e", 0, 0.5592, 0.25], ["Br", "8f", 0.2331, 0.0617, 0.6963], ["Br", "8f", 0.2483, 0.1796, 0.226]], "relaxed_in": "r²SCAN+U+rVV10 (U = 2.3 eV on Co)", "before_relaxation": {"source": "a calculated one from the Alexandria database", "space_group": "C2/c", "cell": {"a": 7.252, "b": 15.818, "c": 6.942, "beta": 116.64}, "sites": [["Co", "4e", 0, 0.063, 0.25], ["Pd", "4e", 0, 0.5581, 0.25], ["Br", "8f", 0.2297, 0.0506, 0.6766], ["Br", "8f", 0.2392, 0.1655, 0.2081]]}}, "notes_on_the_results": {"notes": ["Through its 6 Br, Co shares edges with 2 Co and 4 Pd, and corners with 2 Pd. Through its 6 Br, Pd shares edges with 4 Co and 2 Pd, and corners with 2 Co.", "The strongest bonds, judged by their lengths, form layers, and the shortest contact between those is Br–Br at 3.76 Å.", "The formation energy is relative to Co's fitted energy, fcc Pd (ferromagnetic in r²SCAN+rVV10, unlike the real metal; the moments lower that metal by about 10 meV per Pd atom) and solid Br₂.", "Occupations of the d shells' natural orbitals, out of 1 for each spin, with U = 2.3 eV on Co: Co, majority 1.00 × 5 and minority 0.99 × 2, 0.18, 0.13, 0.04.", "The electrons with a U may settle in several states, and this is the lowest that a search found in this cell."]}, "run_times": {"relaxation_and_ground_state": ["The learned potential PET-OMat, first guess at the structure, which DFT may not use (12 atoms): 15 s on 4 vCPUs (Intel Xeon).", "r²SCAN+U+rVV10 single point, 10 runs (12 atoms): from 10 s (3×3×3 k-mesh, light settings) to 37 s (36 k-points, spin-polarised) on 4 vCPUs (Intel Xeon), summing to 3.6 min.", "r²SCAN+U+rVV10 single point, 16 runs (spin-polarised, light settings): from 9 s (12 atoms, 80 k-points) to 42 s (24 atoms, 40 k-points) on 16 vCPUs (Intel Xeon), summing to 4.2 min.", "r²SCAN+U+rVV10 search for the lowest filling of the orbitals, 2 runs (spin-polarised, light settings): 62 s (24 atoms, 4 k-points) and 2.3 min (12 atoms, 12 k-points) on 4 vCPUs (Intel Xeon).", "r²SCAN+U+rVV10 relaxation, 5 runs (spin-polarised): from 8 s (12 atoms, 32 k-points, 2 steps) to 54 s (24 atoms, 64 k-points, 3 steps) on 16 vCPUs (Intel Xeon), summing to 2.1 min.", "r²SCAN+U+rVV10 single point with band energies, 3 runs (24 atoms, 64 k-points, spin-polarised): from 65 s (bands at 17 k-points) to 1.9 min (bands at 93 k-points) on 16 vCPUs (Intel Xeon), summing to 4.6 min.", "Together these used 3.4 vCPU-hours."]}}